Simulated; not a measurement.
{"formula": "CsRuCl6", "space_group": "R-3m", "property": "electric field gradients and quadrupole couplings", "method": {"name": "r²SCAN+rVV10", "program": "dft", "known_error": "In our tests on 74 crystals, none a known magnet or with a U, 83 quadrupole couplings lay typically 10% from the measured ones, but small ones can be far off, and in four salts with nearly degenerate d orbitals Fe's Mössbauer splittings were mostly 1.6 to 3 times too large."}, "notes": ["The gradients are for atoms at rest. Vzz is the tensor's principal value of largest size. A coupling is the size of eQVzz/h, for the isotope's tabulated quadrupole moment Q (Stone, IAEA, INDC(NDS)-0833, 2021).", "The gradients are those of the magnetic state, whose order, uneven filling of the orbitals or slight distortion can give a site a gradient or an asymmetry that the structure's symmetry forbids. Where it makes a site's atoms differ, the largest is given. An NQR line leaves out the hyperfine field of that order, which would split it.", "The remaining notes are on the crystal's structure and ground state.", "Without a U, the gap in r²SCAN+rVV10 of a compound with moments on an open d shell can be several times too narrow.", "r²SCAN+rVV10 can choose the wrong magnetic order, or give one to a crystal that really has none."], "caution": "The crystal's structure or ground state is in some doubt; see the notes after the results.", "structure": {"cell": {"a": 9.479, "c": 8.641}, "sites": [["Cs", "3a", 0, 0, 0], ["Ru", "3b", 0, 0, 0.5], ["Cl", "18h", 0.1145, 0.8855, 0.6543]], "relaxed_in": "r²SCAN+rVV10", "starting_structure": "a calculated one, made by putting other elements into a structure from the Materials Project or the Crystallography Open Database and relaxing it with the learned potential PET-OMat"}, "values": {"sites": {"Cs": {"Vzz_1e21_V_per_m2": -2.43, "asymmetry": 0.0, "isotope": "133Cs", "quadrupole_coupling_size_MHz": 0.201, "highest_NQR_line_MHz": 0.043}, "Ru": {"Vzz_1e21_V_per_m2": 0.85, "asymmetry": 0.0, "isotope": "101Ru", "quadrupole_coupling_size_MHz": 9.48, "highest_NQR_line_MHz": 2.84}, "Cl": {"Vzz_1e21_V_per_m2": 19.1, "asymmetry": 0.03, "Vzz_axis": "towards a neighbouring Ru", "isotope": "35Cl", "quadrupole_coupling_size_MHz": 37.7, "highest_NQR_line_MHz": 18.8}}}, "ground_state": {"method": "r²SCAN+rVV10", "program": "dft", "energy_above_hull_meV_per_atom": 9, "magnetic_order": "antiferromagnetic"}, "notes_on_the_results": {"notes": ["Among the atoms of Cl, Vzz lies along 3 different directions.", "By Löwdin's projections, Cl's p orbital along the axis of Vzz holds 1.57 electrons, and the two across it 1.86 each on average. These counts move charge from anions to cations, so they compare only between sites with like neighbours, and to about 0.03 electron. In our tests such counts followed large changes of a gradient, but not always those of about 10%.", "The remaining notes are on the crystal's structure and ground state.", "The ground state leaves out spin–orbit coupling, which is strong on Ru, and can change or remove the moments, and with them the order and any gap."]}, "run_times": {"this_property": ["r²SCAN+rVV10 single point with electric field gradients (16 atoms, 80 k-points, spin-polarised): 15 s on 16 vCPUs (Intel Xeon).", "r²SCAN+rVV10 single point (16 atoms, 80 k-points, spin-polarised): 14 s on 16 vCPUs (Intel Xeon).", "Together these used 7.7 vCPU-minutes."]}}